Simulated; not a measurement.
{"formula": "BaPdGa2Ge", "space_group": "I4mm", "property": "Bader charges", "method": {"name": "r²SCAN, with Bader's analysis of the density", "program": "our DFT code", "known_error": "In our tests on over 100 crystals, our DFT code's and VASP's mean charges of an element differed by 0.01 e in the median, and by about 0.3 e at most, in perchlorates, where our DFT code's match a calculation with all the electrons."}, "notes": ["A Bader charge is not an oxidation state: in a salt it's usually smaller, and in an alloy it also counts how the atoms share the space.", "Our own script averages the atoms' charges, and gives any maximum of the density on a bond between two like atoms of a non-metal or metalloid to those atoms.", "Electrons between the atoms, as in an electride, count as an atom's unless the density has a maximum there."], "values": {"mean_charges_e": {"Ba": 1.24, "Pd": -0.88, "Ga": 0.17, "Ge": -0.71}, "mean_basin_volumes_Å3": {"Ba": 25.1, "Pd": 23.1, "Ga": 18.3, "Ge": 24.3}}, "structure": {"cell": {"a": 4.451, "c": 11.025}, "sites": [["Ba", "2a", 0, 0, 0], ["Pd", "2a", 0, 0, 0.3632], ["Ga", "4b", 0, 0.5, 0.2498], ["Ge", "2a", 0, 0, 0.6031]], "relaxed_in": "r²SCAN", "starting_structure": "a calculated one, made by putting other elements into a structure from the Materials Project or the Crystallography Open Database and relaxing it with the learned potential PET-OMat"}, "ground_state": {"method": "r²SCAN", "program": "our DFT code", "energy_above_hull_meV_per_atom": 19, "magnetic_order": "none"}, "run_times": {"this_property": ["Our DFT code, r²SCAN single point with Bader charges (5 atoms, 864 k-points): 26 s on 4 vCPUs (AMD EPYC)."]}}